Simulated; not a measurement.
{"formula": "Y2VO4(AsO4)", "space_group": "I-4m2", "property": "band gap under pressure", "method": {"name": "r²SCAN, from cells of slightly less and more volume with the shape and atoms relaxed, at 0 K", "program": "dft", "known_error": "In our tests of r²SCAN on nine mostly stiff crystals without moments, the gap's dE/d ln V was on average 1.0 eV from the measured one and its dE/dP 7 meV per GPa, though a soft crystal's error per GPa can be many times that."}, "notes": ["The remaining notes are on the crystal's structure and ground state.", "In our tests on thirteen oxides of pentavalent V, the gap in r²SCAN was from 13% narrower than the measured one to 30% wider, and more often wider."], "values": {"gap_slope_with_pressure_meV_per_GPa": 9.4, "gap_slope_with_log_volume_eV": -1.28, "least_direct_gap_slope_with_log_volume_eV": -1.28, "hydrostatic_bulk_modulus_GPa": 137}, "structure": {"cell": {"a": 7.099, "c": 6.291}, "sites": [["Y", "2a", 0, 0, 0], ["Y", "2c", 0, 0.5, 0.25], ["V", "2b", 0, 0, 0.5], ["As", "2d", 0, 0.5, 0.75], ["O", "8i", 0.1837, 0, 0.6747], ["O", "8i", 0.3187, 0, 0.0765]], "relaxed_in": "r²SCAN", "starting_structure": "a calculated one, made by putting other elements into a structure from the Materials Project or the Crystallography Open Database and relaxing it with the learned potential PET-OMat"}, "ground_state": {"method": "r²SCAN", "program": "dft", "energy_above_hull_meV_per_atom": 0, "band_gap_eV": 3.84, "magnetic_order": "none"}, "notes_on_the_results": {"notes": ["With 2% less and more volume (steps of 0.02 in ln V), and the shape and atoms relaxed, the pressure changes by +2.88 and −2.58 GPa, which is a bulk modulus of 137 GPa. Each 1% of volume changes a by 0.41% and c by 0.19%.", "The r²SCAN gap changes by +26 meV when squeezed and by −25 meV when stretched, so dE/d ln V is −1.28 eV and dE/dP is 9.4 meV per GPa.", "The gap stays direct, so the least direct gap has nearly the same slope."]}, "run_times": {"this_property": ["r²SCAN relaxation in a fixed cell, 5 runs (12 atoms, 256 k-points): from 10 s (2 steps) to 18 s (3 steps) on 16 vCPUs (AMD EPYC), summing to 65 s.", "r²SCAN single point with band energies, 3 runs (12 atoms, 4×4×4 k-mesh, bands at 38 k-points): 13 s each on 4 vCPUs (AMD EPYC), summing to 39 s.", "Together these used 20 vCPU-minutes."]}}